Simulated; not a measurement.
{"material": "Os(0001) on GeO₂(0001) (quartz structure)", "family": "metal films on oxides and halides", "design": {"metal": "Os(0001)", "substrate": "GeO2(0001)"}, "interface": "Os(0001) on GeO₂(0001) (quartz structure)", "metal_structure": "hcp", "model": "A clean film on a clean face, at 0 K. It is strained to a common cell with at least six of its atoms to a layer, and never to a smaller one or a multiple of that, even where the two lattices match, so it usually meets the face at many different sites. The work of adhesion is the work to part them, or twice the metal's surface energy if that is less. The contact angle follows from it by the Young–Dupré equation.", "method": "r²SCAN+rVV10 with PAW at 450 eV, in the DFT code. The learned potential PET-MAD searched for the face's reconstruction and the film's placing, and DFT relaxed the lowest that it found, with the ceramic's lower half held and the film's outer layers rigid. There is no dipole correction. Each material's crystal and surface energy, and an insulator's band edges, were calculated once beforehand, and aren't among this design's timed runs.", "check_against_measurements": {"summary": "The work of adhesion was compared with published wetting, mostly read at second hand (Harding 1970, Ogino 1973, Li 1992, Gladkikh 2015, and others). Nearly all is of liquid drops, whose works were divided by 0.78, the median ratio of the liquids' measured tensions to the calculated surface energies. On 46 pairs, changes were 0.73 J/m² off, against 0.84 for predicting none, but changes of substrate alone were no better than predicting none, and Fe, Co and Ni on silica came out about 1 J/m² too low. So the least change is supported only for a change of metal. A single contact angle, fitted to all pairs, does better, at 0.60. Pairs that reacted in the laboratory were left out, though some are allowed here, such as Ti on MgO. The angle was not scored, and the height and the barrier are unchecked. Three pairs that were found later, on Y₂O₃ and BaTiO₃, were missed by 0.4 to 0.6 J/m², and leave those figures nearly as they are. Only 16 of the listed crystals were compared, so the rest are unchecked, as are films of Sb, Bi and compounds.", "properties": {"work of adhesion": {"bar": "missed, with an error in a change of 0.73 J/m² where at most 0.45 was allowed, and 73% of signs right where 80% were needed", "least_change_taken_as_resolved": "0.8 J/m²"}}, "failed": {"a work of adhesion's change between two substrates": "an error in a change of 0.68 J/m², against a bar of 0.45 and 0.60 for predicting no change"}}, "warnings": ["A barrier below about 1 eV may be no barrier at all, since r²SCAN's Fermi level stops near its own conduction edge, which lies up to 0.8 eV below HSE06's."], "work_of_adhesion_J_per_m2": 0.42, "work_to_part_J_per_m2": 0.42, "work_to_part_before_sides_relax_J_per_m2": 0.43, "work_to_part_by_PET_MAD_J_per_m2": 0.18, "given_back_as_sides_relax_J_per_m2": {"film": 0.0, "ceramic": 0.01}, "contact_angle_degrees": 152, "metal_surface_energy_J_per_m2": 3.64, "ceramic_surface_energy_mean_of_both_faces_J_per_m2": 1.03, "in_the_top_angstrom_of_a_cell_of_the_bare_face": "3 O and 2 Ge", "area_angstrom2": 84.0, "film_principal_strains": [0.0003, 0.0003], "angle_as_laid_between_film_shortest_in_plane_bond_and_face_shortest_repeat_degrees": 13.9, "k_mesh": [3, 3, 1], "electron_barrier_with_HSE06_edges_eV": 0.84, "ceramic_HSE06_gap_on_its_mesh_eV": 5.49, "barrier_range_over_the_middle_atoms_eV": 0.16, "barrier_definition": "The bulk's HSE06 conduction edge, lined up on the electrostatic potential at the slab's middle atoms, less the slab's r²SCAN+rVV10 Fermi level. The range is the span of those atoms' line-ups. That span is between single sites of a thin, relaxed slab, and isn't the mean's error. In 173 test designs the innermost atoms alone moved the mean by at most about 0.25 eV.", "bulk_HSE06_and_r2SCAN_edges_seconds_on_16_CPUs": 22, "structure_relaxed_by_PET_MAD": {"cell_angstrom": [[-4.924, 8.528, 0.0], [-9.848, 0.0, 0.0], [0.0, 0.0, 35.05]], "elements": ["O", "O", "O", "O", "Ge", "Ge", "Ge", "Ge", "O", "O", "O", "O", "O", "O", "O", "O", "Ge", "Ge", "Ge", "Ge", "O", "O", "O", "O", "O", "O", "O", "O", "Ge", "Ge", "Ge", "Ge", "O", "O", "O", "O", "O", "O", "O", "O", "Ge", "Ge", "Ge", "Ge", "O", "O", "O", "O", "O", "O", "O", "O", "Ge", "Ge", "Ge", "Ge", "O", "O", "O", "O", "O", "O", "O", "O", "Ge", "Ge", "Ge", "Ge", "O", "O", "O", "O", "O", "O", "O", "O", "Ge", "Ge", "Ge", "Ge", "O", "O", "O", "O", "O", "O", "O", "O", "Ge", "Ge", "Ge", "Ge", "O", "O", "O", "O", "O", "O", "O", "O", "Ge", "Ge", "Ge", "Ge", "O", "O", "O", "O", "Os", "Os", "Os", "Os", "Os", "Os", "Os", "Os", "Os", "Os", "Os", "Os", "Os", "Os", "Os", "Os", "Os", "Os", "Os", "Os", "Os", "Os", "Os", "Os", "Os", "Os", "Os", "Os", "Os", "Os", "Os", "Os", "Os", "Os", "Os", "Os", "Os", "Os", "Os", "Os", "Os", "Os", "Os", "Os", "Os", "Os", "Os", "Os", "Os", "Os", "Os", "Os"], "positions_angstrom": [[-6.889, 6.509, 5.597], [-11.812, 6.509, 5.597], [-4.427, 2.244, 5.597], [-9.351, 2.244, 5.597], [-6.109, 7.956, 6.151], [-11.033, 7.956, 6.151], [-3.647, 3.692, 6.151], [-8.571, 3.692, 6.151], [-9.378, 7.963, 5.665], [-14.302, 7.963, 5.665], [-6.916, 3.699, 5.665], [-11.84, 3.699, 5.665], [-2.035, 0.789, 5.5], [-6.959, 0.789, 5.5], [-4.497, 5.053, 5.5], [-9.421, 5.053, 5.5], [-3.617, 0.853, 6.218], [-8.541, 0.853, 6.218], [-6.079, 5.117, 6.218], [-11.003, 5.117, 6.218], [-3.665, 3.722, 7.902], [-8.588, 3.722, 7.902], [-6.127, 7.986, 7.902], [-11.05, 7.986, 7.902], [-3.558, 0.937, 7.98], [-8.482, 0.937, 7.98], [-6.02, 5.201, 7.98], [-10.943, 5.201, 7.98], [-7.49, 8.366, 8.916], [-12.414, 8.366, 8.916], [-5.028, 4.102, 8.916], [-9.952, 4.102, 8.916], [-6.074, 2.77, 9.336], [-10.998, 2.77, 9.336], [-8.536, 7.034, 9.336], [-13.46, 7.034, 9.336], [-1.874, 0.345, 10.434], [-6.797, 0.345, 10.434], [-4.336, 4.609, 10.434], [-9.259, 4.609, 10.434], [-1.106, 1.858, 10.822], [-6.03, 1.858, 10.822], [-3.568, 6.122, 10.822], [-8.492, 6.122, 10.822], [-4.37, 1.641, 11.302], [-9.293, 1.641, 11.302], [-6.831, 5.905, 11.302], [-11.755, 5.905, 11.302], [-1.908, 2.592, 12.193], [-6.832, 2.592, 12.193], [-4.37, 6.856, 12.193], [-9.293, 6.856, 12.193], [-3.562, 2.358, 12.684], [-8.486, 2.358, 12.684], [-6.024, 6.622, 12.684], [-10.948, 6.622, 12.684], [-4.093, 3.928, 13.242], [-9.086, 3.895, 13.249], [-6.521, 8.191, 13.287], [-11.506, 8.185, 13.229], [-3.738, 1.311, 14.085], [-8.681, 1.305, 14.088], [-6.23, 5.55, 14.069], [-11.138, 5.583, 14.095], [-7.614, 8.554, 14.593], [-12.583, 8.506, 14.556], [-5.188, 4.248, 14.554], [-10.146, 4.245, 14.581], [-6.073, 2.792, 14.948], [-11.137, 2.898, 15.1], [-8.558, 7.129, 14.959], [-13.479, 7.063, 14.975], [-1.994, 0.468, 16.154], [-6.875, 0.386, 16.078], [-4.451, 4.671, 16.096], [-9.313, 4.668, 16.067], [-1.382, 2.038, 16.599], [-6.201, 1.944, 16.446], [-3.781, 6.229, 16.481], [-8.694, 6.246, 16.431], [-4.774, 1.642, 17.448], [-9.773, 1.782, 17.563], [-7.241, 5.975, 17.388], [-12.246, 5.851, 17.513], [-2.351, 2.955, 17.754], [-7.23, 2.94, 17.457], [-4.755, 7.289, 17.488], [-9.747, 7.179, 17.478], [-4.874, 1.543, 19.188], [-9.8, 1.556, 19.293], [-7.319, 5.817, 19.121], [-12.259, 5.793, 19.255], [-5.73, 2.895, 19.883], [-10.662, 2.781, 20.212], [-8.172, 7.144, 19.869], [-13.115, 7.149, 19.94], [-5.687, 0.097, 19.711], [-0.761, 0.092, 19.769], [-8.152, 4.383, 19.659], [-3.149, 4.396, 20.006], [-9.78, 7.192, 19.208], [-4.847, 7.213, 19.215], [-7.32, 2.943, 19.182], [-2.399, 2.923, 19.494], [-8.162, 1.564, 19.84], [-3.339, 1.554, 20.008], [-10.631, 5.813, 19.844], [-5.707, 5.797, 19.754], [-7.346, 5.791, 23.119], [-9.24, 7.758, 23.116], [-11.892, 7.109, 23.112], [-14.545, 6.454, 23.116], [-11.132, 9.725, 23.114], [-13.778, 9.074, 23.114], [-16.432, 8.412, 23.109], [-13.018, 11.699, 23.116], [-15.67, 11.045, 23.085], [-18.335, 10.375, 23.1], [-14.918, 13.672, 23.108], [-17.58, 13.017, 23.1], [-10.379, 12.352, 23.11], [-16.056, 6.888, 25.207], [-8.1, 8.855, 25.203], [-10.754, 8.197, 25.205], [-13.406, 7.542, 25.207], [-9.993, 10.82, 25.2], [-12.647, 10.167, 25.206], [-15.3, 9.516, 25.195], [-11.888, 12.789, 25.206], [-14.546, 12.134, 25.198], [-17.191, 11.477, 25.188], [-8.863, 6.228, 25.207], [-11.514, 5.571, 25.198], [-19.087, 13.443, 25.203], [-7.346, 5.793, 27.394], [-9.239, 7.761, 27.394], [-11.891, 7.105, 27.394], [-14.542, 6.449, 27.394], [-11.133, 9.729, 27.394], [-13.784, 9.073, 27.394], [-16.436, 8.417, 27.394], [-13.027, 11.697, 27.394], [-15.678, 11.041, 27.394], [-18.329, 10.385, 27.394], [-14.921, 13.665, 27.394], [-17.572, 13.009, 27.394], [-10.376, 12.353, 27.394], [-16.057, 6.886, 29.55], [-8.103, 8.854, 29.55], [-10.754, 8.198, 29.55], [-13.406, 7.542, 29.55], [-9.997, 10.823, 29.55], [-12.648, 10.166, 29.55], [-15.299, 9.51, 29.55], [-11.891, 12.791, 29.55], [-14.542, 12.135, 29.55], [-17.193, 11.479, 29.55], [-8.861, 6.23, 29.55], [-11.512, 5.574, 29.55], [-19.087, 13.447, 29.55]]}, "structure_relaxed_by_DFT": {"cell_angstrom": [[-4.924, 8.528, 0.0], [-9.848, 0.0, 0.0], [0.0, 0.0, 35.05]], "elements": ["O", "O", "O", "O", "Ge", "Ge", "Ge", "Ge", "O", "O", "O", "O", "O", "O", "O", "O", "Ge", "Ge", "Ge", "Ge", "O", "O", "O", "O", "O", "O", "O", "O", "Ge", "Ge", "Ge", "Ge", "O", "O", "O", "O", "O", "O", "O", "O", "Ge", "Ge", "Ge", "Ge", "O", "O", "O", "O", "O", "O", "O", "O", "Ge", "Ge", "Ge", "Ge", "O", "O", "O", "O", "O", "O", "O", "O", "Ge", "Ge", "Ge", "Ge", "O", "O", "O", "O", "O", "O", "O", "O", "Ge", "Ge", "Ge", "Ge", "O", "O", "O", "O", "O", "O", "O", "O", "Ge", "Ge", "Ge", "Ge", "O", "O", "O", "O", "O", "O", "O", "O", "Ge", "Ge", "Ge", "Ge", "O", "O", "O", "O", "Os", "Os", "Os", "Os", "Os", "Os", "Os", "Os", "Os", "Os", "Os", "Os", "Os", "Os", "Os", "Os", "Os", "Os", "Os", "Os", "Os", "Os", "Os", "Os", "Os", "Os", "Os", "Os", "Os", "Os", "Os", "Os", "Os", "Os", "Os", "Os", "Os", "Os", "Os", "Os", "Os", "Os", "Os", "Os", "Os", "Os", "Os", "Os", "Os", "Os", "Os", "Os"], "positions_angstrom": [[-6.889, 6.509, 5.597], [-11.812, 6.509, 5.597], [-4.427, 2.244, 5.597], [-9.351, 2.244, 5.597], [-6.109, 7.956, 6.151], [-11.033, 7.956, 6.151], [-3.647, 3.692, 6.151], [-8.571, 3.692, 6.151], [-9.378, 7.963, 5.665], [-14.302, 7.963, 5.665], [-6.916, 3.699, 5.665], [-11.84, 3.699, 5.665], [-2.035, 0.789, 5.5], [-6.959, 0.789, 5.5], [-4.497, 5.053, 5.5], [-9.421, 5.053, 5.5], [-3.617, 0.853, 6.218], [-8.541, 0.853, 6.218], [-6.079, 5.117, 6.218], [-11.003, 5.117, 6.218], [-3.665, 3.722, 7.902], [-8.588, 3.722, 7.902], [-6.127, 7.986, 7.902], [-11.05, 7.986, 7.902], [-3.558, 0.937, 7.98], [-8.482, 0.937, 7.98], [-6.02, 5.201, 7.98], [-10.943, 5.201, 7.98], [-7.49, 8.366, 8.916], [-12.414, 8.366, 8.916], [-5.028, 4.102, 8.916], [-9.952, 4.102, 8.916], [-6.074, 2.77, 9.336], [-10.998, 2.77, 9.336], [-8.536, 7.034, 9.336], [-13.46, 7.034, 9.336], [-1.874, 0.345, 10.434], [-6.797, 0.345, 10.434], [-4.336, 4.609, 10.434], [-9.259, 4.609, 10.434], [-1.106, 1.858, 10.822], [-6.03, 1.858, 10.822], [-3.568, 6.122, 10.822], [-8.492, 6.122, 10.822], [-4.37, 1.641, 11.302], [-9.293, 1.641, 11.302], [-6.831, 5.905, 11.302], [-11.755, 5.905, 11.302], [-1.908, 2.592, 12.193], [-6.832, 2.592, 12.193], [-4.37, 6.856, 12.193], [-9.293, 6.856, 12.193], [-3.562, 2.358, 12.684], [-8.486, 2.358, 12.684], [-6.024, 6.622, 12.684], [-10.948, 6.622, 12.684], [-4.108, 3.922, 13.228], [-9.082, 3.898, 13.235], [-6.544, 8.187, 13.26], [-11.512, 8.182, 13.218], [-3.758, 1.29, 14.057], [-8.692, 1.288, 14.061], [-6.239, 5.538, 14.046], [-11.154, 5.56, 14.064], [-7.638, 8.53, 14.585], [-12.593, 8.498, 14.558], [-5.202, 4.238, 14.558], [-10.152, 4.233, 14.578], [-6.096, 2.79, 14.933], [-11.121, 2.859, 15.041], [-8.569, 7.1, 14.935], [-13.5, 7.062, 14.951], [-1.99, 0.452, 16.112], [-6.867, 0.387, 16.049], [-4.44, 4.673, 16.066], [-9.324, 4.667, 16.047], [-1.369, 2.021, 16.57], [-6.206, 1.949, 16.454], [-3.782, 6.236, 16.48], [-8.691, 6.241, 16.441], [-4.763, 1.64, 17.405], [-9.754, 1.734, 17.493], [-7.232, 5.944, 17.36], [-12.216, 5.866, 17.449], [-2.346, 2.967, 17.665], [-7.236, 2.938, 17.447], [-4.766, 7.279, 17.471], [-9.733, 7.2, 17.455], [-4.846, 1.555, 19.164], [-9.778, 1.566, 19.245], [-7.296, 5.826, 19.114], [-12.234, 5.807, 19.207], [-5.689, 2.919, 19.845], [-10.624, 2.842, 20.09], [-8.138, 7.175, 19.827], [-13.07, 7.177, 19.885], [-5.678, 0.116, 19.673], [-0.75, 0.113, 19.734], [-8.141, 4.395, 19.636], [-3.165, 4.408, 19.896], [-9.759, 7.209, 19.202], [-4.826, 7.228, 19.22], [-7.297, 2.954, 19.192], [-2.378, 2.944, 19.423], [-8.14, 1.555, 19.79], [-3.283, 1.545, 19.914], [-10.601, 5.801, 19.778], [-5.676, 5.795, 19.72], [-7.35, 5.787, 23.106], [-9.245, 7.756, 23.104], [-11.897, 7.105, 23.101], [-14.55, 6.447, 23.105], [-11.138, 9.72, 23.102], [-13.784, 9.07, 23.103], [-16.436, 8.409, 23.096], [-13.026, 11.695, 23.104], [-15.677, 11.04, 23.084], [-18.335, 10.375, 23.091], [-14.923, 13.668, 23.096], [-17.582, 13.009, 23.091], [-10.384, 12.348, 23.095], [-16.061, 6.884, 25.183], [-8.106, 8.852, 25.183], [-10.758, 8.194, 25.182], [-13.411, 7.538, 25.184], [-9.998, 10.818, 25.178], [-12.652, 10.164, 25.185], [-15.304, 9.509, 25.175], [-11.894, 12.786, 25.182], [-14.547, 12.131, 25.179], [-17.197, 11.475, 25.174], [-8.866, 6.225, 25.183], [-11.518, 5.568, 25.178], [-19.09, 13.44, 25.182], [-7.35, 5.789, 27.328], [-9.244, 7.757, 27.328], [-11.895, 7.101, 27.328], [-14.546, 6.445, 27.328], [-11.138, 9.725, 27.328], [-13.789, 9.069, 27.328], [-16.44, 8.413, 27.328], [-13.031, 11.693, 27.328], [-15.682, 11.037, 27.328], [-18.334, 10.381, 27.328], [-14.925, 13.661, 27.328], [-17.576, 13.005, 27.328], [-10.38, 12.349, 27.328], [-16.061, 6.882, 29.483], [-8.108, 8.85, 29.483], [-10.759, 8.194, 29.483], [-13.41, 7.538, 29.483], [-10.001, 10.818, 29.483], [-12.652, 10.162, 29.483], [-15.304, 9.506, 29.483], [-11.895, 12.786, 29.483], [-14.546, 12.13, 29.483], [-17.198, 11.474, 29.483], [-8.865, 6.226, 29.483], [-11.516, 5.57, 29.483], [-19.091, 13.442, 29.483]]}, "run_times": ["search of a film's placings with PET-MAD (160 atoms): 81 s on 16 vCPUs (Intel Xeon).", "r²SCAN+rVV10 relaxation of a slab, 5 runs (52 to 160 atoms): 76 to 589 s each on 16 vCPUs (AMD EPYC, Intel Xeon).", "r²SCAN+rVV10 levels of a slab (160 atoms): 174 s on 16 vCPUs (Intel Xeon)."]}